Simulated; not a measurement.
{"property": "migration barrier, by several methods", "host": "GaN", "host_structure": "wurtzite", "defect": "interstitial Co", "charge": 2, "unpaired_electrons": 3, "definition": "The highest point of the lowest path that was found on which the guest can travel without end in at least one direction, counted from the defect's lowest form (a form is a relaxed local minimum), at a fixed charge and spin. As for diffusion in equilibrium, the path needn't pass through that form, though a guest that starts there has to get out of it first. The guest may take a host atom's site while that atom stays beside it (within 3.3 Å for the lowest form, unless the path has a lower one, and about 4.7 Å on the way, or 0.3 Å more in the larger cell). It leaves out the energy to form the defect, and any trapping at others. That path is r²SCAN's, for travel within the (0 0 1) plane. A rough first look in r²SCAN tried the charges +3, +2, +1 and 0. This one was taken as the lowest of those over part of the gap. It needn't be the stable one at a given Fermi level.", "in_every_method": "The structures are r²SCAN's, in fixed supercells on the host's r²SCAN lattice, and the other methods' values are at those. A method shares the doubts of those that it builds on. There is no zero-point, thermal or spin–orbit term, and the two functionals have no added dispersion term. The number of unpaired electrons is held. A charged cell has a uniform background, and no correction, which would nearly cancel in a barrier.", "check_against_measurements": "Only the two functionals were set against measurements of anything like this defect. The search can miss a lower form or path, which no later method would mend, and a measured barrier can include trapping or be along a harder direction.", "methods": [{"method": "r²SCAN", "program": "dft", "how": "Plane-wave PAW DFT, on the host's r²SCAN lattice, with the supercell fixed and all atoms free. Forms were relaxed from many starts and joined by climbing-image elastic bands, in r²SCAN at 420 eV, in 96 sites with one mean-value k-point. The search then went on from its low forms and hops in 300 sites with one mean-value k-point. In all it took 131 relaxations and 84 bands in r²SCAN. r²SCAN's barrier is from single points on the deciding structures, at 520 eV with 2×2×2 k-points. Those runs were made earlier, and aren't among the times below.", "known_error": "It missed 10 loosely measured barriers of interstitials, most in nitrides, by 0.43 eV on average (at worst 1.15 too low).", "barrier_eV": 1.19}, {"method": "HSE06", "program": "dft", "how": "r²SCAN's value, plus the change from r²SCAN to HSE06 in self-consistent single points, in 96 sites at 520 eV with one mean-value k-point.", "known_error": "With its own structures it did about as well as r²SCAN on those.", "barrier_eV": 1.3}, {"method": "RPA+ on r²SCAN's orbitals", "program": "dft", "how": "r²SCAN's value, plus the change from r²SCAN to exact exchange with random-phase correlation and a local short-range correction, evaluated once on r²SCAN's orbitals. That is for the whole cell of 96 sites at 500 eV, without the cores' correlation, at the one k-point (½, ½, 0).", "known_error": "It wasn't checked on this sort of defect, and was no nearer than r²SCAN to other guests' measured barriers. Another k-point moved its change by up to 0.24 eV in a test with a small gap, and by 0.03 or less in four others.", "barrier_eV": 1.33, "each_run_with_its_scf": ["40.6 minutes on 32 vCPUs, with 35 GiB", "42.8 minutes on 32 vCPUs, with 35 GiB"]}, {"method": "RPA+ on HSE06's orbitals", "program": "dft", "how": "HSE06's value, plus the change from HSE06 to exact exchange with random-phase correlation and a local short-range correction, evaluated once on HSE06's orbitals. That is for the whole cell of 96 sites at 500 eV, without the cores' correlation, at the one k-point (½, ½, 0).", "known_error": "It wasn't checked on this sort of defect, and was no nearer than r²SCAN to other guests' measured barriers. Other k-points moved its change by up to 0.05 eV in five hops in Si and Ge.", "barrier_eV": 1.38, "each_run_with_its_scf": ["56.7 minutes on 60 vCPUs, with 48 GiB", "82.0 minutes on 60 vCPUs, with 48 GiB"]}, {"method": "CCSD(T) embedded in RPA+", "program": "dft", "how": "The value in RPA+ on HSE06's orbitals, plus the change when coupled cluster with singles, doubles and perturbative triples replaces it for a region around the defect, in the same cell and at the same k-point. It keeps about 8 to 11 virtual natural orbitals for each occupied one, with an MP2 correction for more. The rest of the crystal stays in RPA+.", "known_error": "It wasn't checked on this sort of defect, and was no nearer than r²SCAN to other guests' measured barriers. A larger region or more virtual orbitals moved it by up to 0.03 eV in five simple closed-shell hops.", "why_null": "It wasn't run, since a region of whole shells, with all the nearest neighbours of the atoms that change, would have over about 33 occupied orbitals, the limit that was set for these machines' memory.", "barrier_eV": null}], "structures": {"about": "r²SCAN's places in the smaller cell, in Å, of the atoms near the change, at the minimum and then at the saddle, where like atoms are paired by nearness. The saddle needn't lie beside the minimum, so the arrows needn't show a single hop, and an atom's periodic image may be nearer to the guest than the place that is shown.", "unit_cell_ang": [[3.183, 0.0, 0.0], [-1.591, 2.757, 0.0], [0.0, 0.0, 5.183]], "supercell_ang": [[0.0, 0.0, -10.367], [9.549, -5.513, 0.0], [-9.549, -5.513, 0.0]], "atoms": ["Co 0.00 0.00 0.00 → 0.30 1.66 0.33", "Ga 0.00 1.94 1.67 → -0.74 2.26 2.17", "N 0.00 1.84 3.57 → -0.06 1.87 3.81", "N 1.56 0.90 0.93 → 1.82 0.78 0.79", "N 0.00 3.70 0.93 → -0.06 3.65 0.96", "N -1.57 0.90 0.93 → -1.60 0.97 0.96", "N 0.00 1.81 -1.64 → 0.02 1.82 -1.64", "N 0.00 -1.81 0.93 → 0.00 -1.82 0.93", "Ga 1.74 1.00 -1.16 → 1.83 0.78 -1.23", "Ga -1.74 1.00 -1.16 → -1.67 0.89 -1.10", "Ga 0.00 -2.02 -1.16 → 0.01 -1.85 -1.02", "N 1.57 -0.91 -1.64 → 1.61 -1.01 -1.73", "N -1.57 -0.91 -1.64 → -1.59 -0.94 -1.64", "Ga 0.00 3.68 -1.01 → -0.02 3.75 -1.10", "Ga 1.68 -0.98 1.67 → 1.61 -0.96 1.56", "Ga -1.69 -0.98 1.67 → -1.59 -0.91 1.59", "Ga -1.60 4.61 1.58 → -1.67 4.70 1.56", "Ga -3.20 1.84 1.57 → -3.32 1.85 1.56", "Ga 0.00 3.70 4.19 → 0.02 3.77 4.32", "Ga -1.60 0.92 4.18 → -1.67 0.85 4.32", "N -1.59 4.59 3.52 → -1.59 4.57 3.52", "N -3.18 1.83 3.52 → -3.17 1.84 3.52", "N -3.17 3.67 0.93 → -3.20 3.68 0.94", "Ga 1.60 4.61 1.58 → 1.58 4.58 1.59", "Ga 1.60 0.92 4.18 → 1.61 0.91 4.16", "Ga 3.20 1.84 1.57 → 3.23 1.83 1.56"]}, "run_times": ["r²SCAN single point, in the DFT code, 2 runs (97 atoms): 22 to 25 s each on 16 vCPUs (AMD EPYC, Intel Xeon).", "HSE06 single point, in the DFT code, 2 runs (97 atoms): 173 to 226 s each on 16 vCPUs (AMD EPYC).", "RPA+ single point on r²SCAN's orbitals, in the DFT code, 2 runs (97 atoms): 2,440 to 2,566 s each on 32 vCPUs (AMD EPYC).", "RPA+ single point on HSE06's orbitals, in the DFT code, 2 runs (97 atoms): 3,402 to 4,919 s each on 60 vCPUs (Intel Xeon)."]}